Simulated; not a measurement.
{"formula": "HfFe4Zn8", "space_group": "I4/mmm", "property": "magnetocrystalline anisotropy and orbital moments", "method": {"name": "r²SCAN with spin–orbit coupling, in the projected form, by second variation, summed by tetrahedra, without the spins' canting", "program": "dft", "known_error": "On 20 ferromagnetic metals in our tests, given their measured structures and orders, it had the measured easy direction for 16 and the anisotropy constant within a factor of two for 10, but another order can reverse its sign. r²SCAN has no unique form for spins that can tilt. On 60 random magnets with small cells, in the DFT code but with smearing, older PAW data and coarser k-meshes, the spin–orbit part in its multicollinear form, which we trust less, differed from the projected form's by a median of 21%, and had the other sign for 6."}, "notes": ["The anisotropy is for 0 K, and includes the dipolar energy. We haven't tested the orbital moments against measurements.", "The remaining notes are on the crystal's structure and ground state.", "r²SCAN puts the magnetic metals Cr, Fe and Co too low in energy beside many of their compounds, so one that has been made can seem unstable, most of all where that element is among its competing phases.", "r²SCAN can give a metal moments that are too large, or that the real one lacks, and can choose the wrong order."], "caution": "Some of these results are doubtful; see the notes after them.", "structure": {"cell": {"a": 8.526, "c": 5.008}, "sites": [["Hf", "2a", 0, 0, 0], ["Fe", "8f", 0.25, 0.25, 0.25], ["Zn", "8i", 0.3394, 0, 0], ["Zn", "8j", 0.2827, 0.5, 0]], "relaxed_in": "r²SCAN", "starting_structure": "a guess, made by putting other elements into a known structure and scaling its cell"}, "values": {"anisotropy_constant_MJ_per_m3": 0.36, "anisotropy_energy_meV_per_magnetic_atom": 0.1, "easy_axis": "c", "direction_is_clear_of_the_k_point_error": true, "orbital_moments_μB": {"spins along c": {"Fe": 0.065}, "spins along a": {"Fe": 0.058}}}, "ground_state": {"method": "r²SCAN", "program": "dft", "energy_above_hull_meV_per_atom": 93, "magnetic_order": "antiferromagnetic"}, "notes_on_the_results": {"notes": ["In the calculated order, spins are parallel out to 2.50 Å, and opposed in all of the Fe–Fe pairs at 4.26 Å and in all at 4.94 Å. The real crystal's pattern can be another.", "Spin–orbit coupling is added to the collinear state by second variation. In r²SCAN the spin moments within atomic spheres are Fe ±2.65 μB.", "The easy axis is c. Spins at right angles to it, along a, cost 0.103 meV per magnetic atom more, so K = 0.364 MJ/m³, to within about 0.033 from the k-points and how they are summed.", "In meV per magnetic atom, the energy along a less that along c is made of +0.033 from spin–orbit coupling in second variation with smearing, −0.008 from removing the smearing and +0.079 from the dipolar fields between the atoms (without a sample's shape). Half the change in each element's spin–orbit energy is Hf +0.223, Fe −0.180, Zn +0.001. That splits what two elements cause together equally between them, and would add up to the first part if second order were exact.", "Orbital moments are means over a site's atoms, projected on orthogonalised (Löwdin) atomic orbitals, in second variation, and positive where parallel to the atom's spin.", "The elements' parts nearly cancel, so second variation may be far off a self-consistent result.", "The dipolar part is summed over the spin density of the run without spin–orbit coupling. It leaves out each atom's field on itself, taking an atom to be all the points that lie nearest to it. With touching spheres as the atoms, it would be +0.077 meV per magnetic atom, in place of +0.079.", "In its projected form, r²SCAN sees the spin density only along the direction that is being tested, so a tilt of the spins away from that direction has no exchange field. Symmetry lets the spins cant when they lie along some of these directions. The projected form leaves out the energy of that canting, which can exceed the whole anisotropy, and reverse its sign.", "The finest k-mesh has 2,880 points. The directions' energies are summed on it by tetrahedra, which have no smearing but converge more slowly with the k-mesh. The density, the spin and orbital moments and the elements' shares have a Gaussian smearing of 0.1 eV. The PAW data and the cutoff, of 561 eV, are the defaults of the DFT code."]}, "run_times": {"this_property": ["r²SCAN single point (13 atoms, 360 k-points, spin-polarised): 26 s on 8 vCPUs (Intel Xeon).", "NumPy and SciPy, dipolar sum over the spin density: 5 s on 8 vCPUs (Intel Xeon).", "r²SCAN single point with force-theorem magnetic anisotropy, continued from the converged state (13 atoms, 360 k-points, 2,880-point k-mesh for the non-self-consistent bands, spin-polarised): 4.0 min on 8 vCPUs (Intel Xeon).", "Together these used 36 vCPU-minutes."]}}